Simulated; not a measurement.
{"formula": "Ga2AlCrO6", "space_group": "R3", "property": "dielectric response", "method": {"name": "r²SCAN+U (U = 1 eV on Cr) finite displacements for the vibrations and the Born charges, by forces and Berry phases, and HSE06 perturbation theory for the electronic permittivity, at 0 K, in its magnetic order and averaged over that order's domains", "program": "dft", "known_error": "In our tests of this method on magnetic insulators in which HSE06 gave a value, most of them with a U, the electronic permittivity was typically 5% from the measured one (12 crystals, whose mean errors reached 10%), and the static one typically 7% (15, many measured at room temperature, whose mean errors reached 21%)."}, "notes": ["Perturbation theory here doesn't take r²SCAN with spin, so the electronic permittivity is HSE06's, on the same structure.", "The indices and the reflectance, at normal incidence, hold well below the gap and above the vibrations, and the polarisability is by Clausius and Mossotti's relation. A single permittivity is a mean over directions, and the single index and the reflectance follow from the mean electronic permittivity. The principal indices are listed lowest first, and the birefringence is their spread.", "Tensors have x along a and y in the plane of a and b, and a Born tensor is that of the atom at its site's listed position, with a row for each direction of the field. An element's sites are numbered in the structure's order.", "The listed frequencies are harmonic, at Γ and transverse, with each degenerate set given once. Stability away from Γ wasn't calculated.", "The static permittivity is for a cell that keeps its shape, so it leaves out any part from a piezoelectric strain.", "The remaining notes are on the crystal's structure and ground state.", "In our tests on oxides, the gap in r²SCAN with a U missed measured ones by 0.5 eV on average, and was about as often too wide as too narrow.", "r²SCAN+U can choose the wrong magnetic order, or give one to a crystal that really has none."], "structure": {"cell": {"a": 4.935, "c": 13.35}, "sites": [["Ga", "3a", 0, 0, 0], ["Ga", "3a", 0, 0, 0.4992], ["Al", "3a", 0, 0, 0.2069], ["Cr", "3a", 0, 0, 0.7055], ["O", "9b", 0.0292, 0.3488, 0.2741], ["O", "9b", 0.0373, 0.6712, 0.7772]], "relaxed_in": "r²SCAN+U (U = 1 eV on Cr)", "starting_structure": "a calculated one from the Alexandria database"}, "values": {"static_permittivity": 12.1, "electronic_permittivity": 3.94, "ionic_permittivity": 8.12, "refractive_index": 1.99, "principal_refractive_indices": [1.969, 1.993, 1.993], "birefringence": 0.025, "reflectance_below_the_gap": 0.109, "electronic_polarisability_Å3_per_formula_unit": 11.1, "static_permittivity_tensor": [[10.8, 0, 0], [0, 10.8, 0], [0, 0, 14.6]], "electronic_permittivity_tensor": [[3.97, 0, 0], [0, 3.97, 0], [0, 0, 3.88]], "born_charges_e": [{"site": "Ga1", "mean": 3.23, "tensor": [[3.4, -0.21, 0], [0.21, 3.4, 0], [0, 0, 2.89]]}, {"site": "Ga2", "mean": 3.32, "tensor": [[3.18, -0.01, 0], [0.01, 3.18, 0], [0, 0, 3.6]]}, {"site": "Al", "mean": 3.27, "tensor": [[3.21, 0.25, 0], [-0.25, 3.21, 0], [0, 0, 3.38]]}, {"site": "Cr", "mean": 3.05, "tensor": [[3.1, 0.13, 0], [-0.13, 3.1, 0], [0, 0, 2.94]]}, {"site": "O1", "mean": -2.13, "tensor": [[-2.01, -0.24, 0.22], [-0.22, -2.24, -0.33], [0.35, -0.39, -2.15]]}, {"site": "O2", "mean": -2.16, "tensor": [[-2.19, 0.11, -0.09], [0.19, -2.16, 0.52], [-0.08, 0.64, -2.12]]}], "infrared_active_frequencies_cm-1": [190, 234, 237, 288, 334, 373, 378, 429, 454, 480, 486, 526, 542, 575, 591, 650, 681, 711], "permittivity_that_each_adds": [0.0, 0.02, 1.54, 1.02, 0.09, 1.21, 0.48, 0.11, 0.23, 1.03, 0.0, 1.65, 0.52, 0.07, 0.15, 0.0, 0.01, 0.0], "other_optical_frequencies_cm-1": [], "highest_polar_longitudinal_frequency_cm-1": 776}, "ground_state": {"method": "r²SCAN+U", "program": "dft", "energy_above_hull_meV_per_atom": 20, "magnetic_order": "antiferromagnetic"}, "notes_on_the_results": {"notes": ["Of the 8.12 that the ions add to the mean permittivity, 1.65 comes from the vibration at 526 cm⁻¹ (kinetic energy 76% O and 14% Al), 1.54 from that at 237 cm⁻¹ (54% Ga, 27% O and 14% Cr) and 1.21 from that at 373 cm⁻¹ (54% O and 36% Cr). The polar vibrations' mean frequency, weighted by what each adds and taken over inverse squares, is 348 cm⁻¹.", "The lowest optical vibration's kinetic energy is 82% Ga, and the highest one's 99% O.", "For comparison, the crystal was relaxed again and calculated wholly in PBEsol, with a U of 2.8 eV on Cr. Its volume there is 0.3% larger. Its gap on the k-mesh is then 3.20 eV. That gives a mean electronic permittivity of 4.55 and a static one of 12.8, with the lowest vibration at 186 cm⁻¹. That relaxation, and any run in PBEsol with phonons or Berry phases, count in this record's times, but not in its values."]}, "run_times": {"this_property": ["r²SCAN+U finite-difference Γ-point phonons with their ground state (20 atoms, 60 k-points, spin-polarised): 6.3 min on 16 vCPUs (AMD EPYC).", "r²SCAN+U single point with Berry-phase polarisation, 61 runs (20 atoms, 75 k-points, spin-polarised): 8 to 25 s each on 16 vCPUs, summing to 17 min.", "HSE06 single point (20 atoms, 18 k-points, spin-polarised): 26 s on 16 vCPUs (AMD EPYC).", "HSE06 DFPT permittivity and Born charges with their ground state (20 atoms, 18 k-points, further k-points of its own for the field's response, spin-polarised): 5.8 min on 16 vCPUs (AMD EPYC).", "PBEsol+U single point (20 atoms, 60 k-points, spin-polarised): 28 s on 4 vCPUs (AMD EPYC).", "PBEsol+U single point (20 atoms, 224 k-points, spin-polarised): 31 s on 16 vCPUs (Intel Xeon).", "PBEsol+U relaxation (20 atoms, 60 k-points, spin-polarised, 5 steps): 18 s on 16 vCPUs (AMD EPYC).", "PBEsol+U single point with band energies, 3 runs (20 atoms, 224 k-points, spin-polarised): from 22 s (bands at 15 k-points) to 58 s (bands at 192 k-points) on 16 vCPUs (AMD EPYC), summing to 1.7 min.", "PBEsol+U DFPT Γ-point phonons, permittivity and Born charges with their ground state (20 atoms, 60 k-points, further k-points of its own for the field's response, spin-polarised): 87 s on 16 vCPUs (AMD EPYC).", "Together these used 8.9 vCPU-hours."]}}